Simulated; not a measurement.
{"formula": "Zn2Ti3O8", "space_group": "P6_3mc", "property": "large polarons", "method": {"name": "r²SCAN, by Fröhlich's model and Feynman's solution of it, from the band masses, the Born charges and the vibrations at Γ", "program": "dft", "known_error": "In our tests on six simple semiconductors and halides, the electrons' coupling lay within 20% of the value that follows from measurements in five (listed by Devreese, arXiv:cond-mat/0004497) and was half of it in CuCl (whose measured phonon we took from memory), and holes, edges of d or f bands and compounds of Pb, Bi or Po weren't tested."}, "notes": ["Masses are in electron masses, at the polar phonons' energy from each band edge, and α is the Fröhlich coupling. The model leaves out short-range forces, which can trap a carrier whatever its α.", "The remaining notes are on the crystal's structure and ground state.", "The gap in r²SCAN is typically 20 to 30% too narrow, by our tests."], "caution": "Some of these results are doubtful; see the notes after them.", "structure": {"cell": {"a": 5.916, "c": 9.337}, "sites": [["Zn", "2b", "1/3", "2/3", 0], ["Zn", "2b", "1/3", "2/3", 0.388], ["Ti", "6c", 0.1624, 0.8376, 0.6741], ["O", "2a", 0, 0, 0.0665], ["O", "2b", "1/3", "2/3", 0.7851], ["O", "6c", 0.1622, 0.8378, 0.2737], ["O", "6c", 0.4824, 0.5176, 0.5518]], "relaxed_in": "r²SCAN", "starting_structure": "a calculated one from the Materials Project"}, "values": {"electron_frohlich_coupling": null, "electron_polaron_binding_meV": null, "electron_polaron_mass_m_e": null, "hole_frohlich_coupling": null, "hole_polaron_binding_meV": null, "hole_polaron_mass_m_e": null, "mean_longitudinal_polar_phonon_meV": null}, "ground_state": {"method": "r²SCAN", "program": "dft", "energy_above_hull_meV_per_atom": 42, "magnetic_order": "none"}, "notes_on_the_results": {"notes": ["A vibration at Γ is imaginary, at 65i cm⁻¹, so the crystal would distort. That vibration's kinetic energy is 98% Ti.", "ε∞ is 5.25. What follows is for the undistorted crystal, and leaves out any vibration that stays imaginary with the long wave's own field. By the others, 1/ε∞ − 1/ε₀, as a mean over directions, is 0.167. The longitudinal polar modes that screen most lie between 49 and 91 meV. Of all this, only ε∞ counts as a value.", "Electrons, at Γ: the conductivity mass is 2.6, and α uses ⟨√m⟩² = 3.3, over 4 bands. Summed over the polar modes, α is 4.30, and with a mean phonon of 73 meV the length √(ħ/2mω) is 4.0 Å. The polaron is bound by 333 meV, and its mass is 16. With the band's anisotropy, the coupling is taken to add to the polaron's mass as α = 5.82 would in a round band. The bands' mixing, which is left out, would make the polaron heavier. By direction and band, the masses run from about 1.1 to 55 or more, so one mass stands for them only roughly. The polaron's mass is unsure, since at so strong a coupling it rises steeply with any error in α, and the carrier may trap itself. None of these numbers for the electrons counts as a value, since the crystal would distort.", "Holes, at M: the conductivity mass is 0.96, and α uses ⟨√m⟩² = 7.8. Summed over the polar modes, α is 6.31, and with a mean phonon of 76 meV the length √(ħ/2mω) is 2.5 Å. The polaron is bound by 539 meV, and its mass is 3.4. With the band's anisotropy, the coupling is taken to add to the polaron's mass as α = 4.80 would in a round band. By direction and band, the masses run from about 3.1 to 15 or more, so one mass stands for them only roughly. The polaron's binding and mass are unsure, since so strongly coupled a carrier may well trap itself and hop, which a large polaron's model doesn't describe. None of these numbers for the holes counts as a value, since the crystal would distort, and since in some directions their band turns back short of the energy at which its mass is fitted, which can make the conductivity mass several times too light, and since in r²SCAN another valley at K, or a flat stretch of the band, lies within 0.05 eV of their edge, and the model leaves that out.", "The remaining notes are on the crystal's structure and ground state.", "The crystal lies 42 meV per atom above another structure of this formula, one from the Materials Project in space group P4_332."]}, "run_times": {"this_property": ["r²SCAN DFPT Γ-point phonons, permittivity and Born charges with their ground state (26 atoms, 75 k-points, further k-points of its own for the field's response): 7 s on one H100 GPU.", "r²SCAN single point with band energies, 5 runs (26 atoms, 48 k-points): from 12 s (bands at 9 k-points) to 46 s (bands at 49 k-points) on 4 vCPUs, summing to 2.5 min.", "Together these used 10 vCPU-minutes and 7 s of an H100."]}}